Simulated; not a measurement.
{"formula": "Ni2AuAl3", "space_group": "P4/mmm", "property": "plasma frequency and Fermi velocity", "method": {"name": "r²SCAN", "program": "The DFT code and BoltzTraP2 26.3.1", "known_error": "In our tests on 28 metals, its plasma frequencies missed the measured ones by 13% in the median and were mostly too high, most of all in the magnets Fe and FeSn, at 1.7 and 2.6 times the measured."}, "notes": ["BoltzTraP2 interpolated the bands from 576 irreducible k-points. The sums over the Fermi surface are at 300 K, without spin–orbit coupling. The plasma frequency is Drude's, unscreened. All electrons are taken to have one mean free path λ, which isn't calculated. Correlations that make electrons heavier are left out."], "structure": {"cell": {"a": 2.906, "c": 9.352}, "sites": [["Ni", "2g", 0, 0, 0.3476], ["Au", "1a", 0, 0, 0], ["Al", "1d", 0.5, 0.5, 0.5], ["Al", "2h", 0.5, 0.5, 0.1998]], "relaxed_in": "r²SCAN", "starting_structure": "a calculated one from the Alexandria database"}, "values": {"plasma_frequency_eV": 6.93, "rms_fermi_velocity_1e5_m_per_s": 9.19, "resistivity_times_mean_free_path_1e-16_ohm_m2": 9.58, "lowest_plasma_frequency_eV": 6.75, "highest_plasma_frequency_eV": 7.02, "resistivity_times_mean_free_path_along_best_axis_1e-16_ohm_m2": 9.34, "resistivity_times_mean_free_path_along_worst_axis_1e-16_ohm_m2": 10.1}, "ground_state": {"method": "r²SCAN", "program": "dft", "energy_above_hull_meV_per_atom": 50, "magnetic_order": "none"}, "notes_on_the_results": {"notes": ["The plasma frequency is 7.02 eV in the ab plane and 6.75 along c, with a root mean square of 6.93. On their own k-mesh, these sums have 0.29 states per eV and atom at the Fermi level.", "The resistivity times λ is 9.34 × 10⁻¹⁶ Ω m² in the ab plane and 10.1 along c, with a harmonic mean of 9.58."]}, "run_times": {"this_property": ["r²SCAN single point with band energies, 4 runs (6 atoms, 588 k-points): from 10 s (bands at 105 k-points) to 17 s (bands at 320 k-points) on 4 vCPUs (AMD EPYC), summing to 53 s.", "r²SCAN single point with band energies (6 atoms, 588 k-points, bands at 576 k-points): 7 s on 16 vCPUs (AMD EPYC).", "BoltzTraP2, band interpolation and Boltzmann transport, 3 runs (6 atoms): from 12 s (4 bands, 105 irreducible k-points) to 14 s (5 bands, 576 irreducible k-points) on 4 vCPUs (AMD EPYC), summing to 38 s.", "Together these used 7.9 vCPU-minutes."]}}